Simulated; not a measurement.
{"series": "Guests making the same hops into vacancies of amorphous Ti₄₂C₁₇N₄₁, in which only the guest changes", "guest": "Cu", "host": "amorphous Ti₄₂C₁₇N₄₁", "what": "One Cu atom on a site of Ti, hopping into a vacancy of that site's element beside it. A real glass needn't diffuse by vacancies, which can close up, above all when it's warm.", "method": "Plane-wave PAW DFT in our DFT code, in neutral cells at the host's own lattice, with a Gaussian smearing of 0.1 eV and no vibrational terms. r²SCAN relaxed the atoms to about 0.025 eV/Å, and ran climbing-image elastic bands to 0.06, at the one k-point (¼, ¼, ¼) and without the program's default test that a top has only one unstable direction. Its energies are single points with a search for lower electronic states, on a shifted 2×2×2 mesh, with a smooth cutoff centred on 510 eV, and are extrapolated to no smearing. PBEsol and RPBE have the same structures, scaled to the host's volume in that functional, with no relaxation or search of their own, so a very low barrier can come out negative. They start from r²SCAN's state, or for a foreign guest from V to Ni afresh, with a moment on it.", "search": "The learned potential PET-MAD-S 1.6 tried 24 random vacancies, each with up to three of its nearest like atoms. 22 stayed open at both ends of a hop with a barrier, and each took its easiest such hop. r²SCAN ran 12 of them for the host's own atom, and these are among those that it confirmed. So they aren't a fair sample of all its sites, and probably favour that atom over a guest. A guest starts from that atom's band. The potential also relaxed three bowed paths for it, and r²SCAN ran the lowest that went another way, if that was about as low. Other neighbours' hops, and the vacancy's way back round the guest, weren't tried.", "definitions": "The substitution energy is that of exchanging a host atom for the guest, with both elements as reservoirs. It and the binding count from any lower state to which the host relaxed once its atom was put back (host_settled_by_eV). A vacancy's formation energy is against its own element too. The binding is positive where the guest makes the vacancy cheaper to form. The barrier is the path's top over its start. The activation over the host's own atom is the guest's barrier, less that atom's on the same hop and less the binding. An element's reference is its crystal, relaxed in each functional: face-centred cubic Cu; hexagonal close-packed Ti. A rate is (kT/h) exp(−barrier/kT), with that prefactor assumed, for a guest that is already at the start. It ignores the hop back, and so is no rate of diffusion. Neighbours lie within 0.45 Å of the sum of the two covalent radii. Charges and volumes are Bader's, and are null where the program warned of unstable basins at or beside the guest, and for Be, whose charges proved erratic. Moments are Hirshfeld's, and in a host that is otherwise no magnet a small one on the cell alone may be an artefact. atoms_near lists those within 3.6 Å of the guest, by their x, y and z from it in Å. band is at the one k-point, and gives each image's distance of the guest from its start in Å, and its energy in eV. Of the other bands, an unfinished one was usually stopped as too high, so its top is no saddle, and one to no well ends under 0.05 eV below its top. band's_warnings are the program's own codes. estimated_change_at_a_relaxed_volume_eV comes from the pressures and the bulk modulus, and isn't included in any value.", "lab_check": "This sort of host hasn't been checked. In metallic glasses, changes between guests in the main method's mean activation over the host's own atom missed those in measured activation energies of diffusion by 105% of their size.", "known_errors": "Sites differ, and one guest's barriers in one host scatter by a median 60% of their mean. A missed path leaves a barrier too high. Twice as many bowed paths from another seed moved 48 barriers by a mean of 0.000 eV (0.0% of their mean size). Going from the one k-point to the mesh moved 1309 barriers of voids and vacancies by a mean of 0.05 eV (5% of their mean size), and a 3×3×3 mesh then moved 16 voids' barriers by a mean of 0.02 eV (1% of their mean size). VASP's r²SCAN, on the same structures, differed from 23 barriers by a mean of 0.005 eV (0.5% of their mean size). The test of a top's order left 13 voids' barriers unchanged, 12 of them in metallic glasses. Three more, in trial cells of nitrides, gave no comparison, as the repeat found a lower start. No larger cell was tried.", "the_host": {"cells": "3 periodic cells with no surface, chosen from four or five for a low energy and no strong Bragg peak, though so small a cell can be partly ordered or demixed. Learned potentials quenched them from the melt (NEP89, under 1 GPa, at about 100 K/ps; PET-MAD-S 1.6 at about 800 K/ps), with springs to keep hot anions from pairing. The learned PET-MAD-S 1.6 annealed each briefly and kept whichever of 380 or more local disturbances, swaps of unlike atoms among them, lowered it, and r²SCAN relaxed it to about zero stress. Such a glass can still settle further, and a deposited film can be more porous, less pure or crystalline.", "atoms_in_a_cell": {"C": 20, "N": 50, "Ti": 50}, "in_r²SCAN_without_spin": {"density_g_cm3": 4.28, "one_cell's_rough_bulk_modulus_GPa": 150, "states_at_the_Fermi_level_per_eV_and_atom": 0.25, "mean_Bader_charges_e": {"C": -0.75, "N": -1.59, "Ti": 1.89}}}, "over_the_hops": {"on_Ti_sites": {"substitution_energy_eV": {"count": 4, "mean": {"r²SCAN": 3.8, "PBEsol": 3.93, "RPBE": 3.5}, "r²SCAN's_range": [3.0, 4.66], "r²SCAN's_standard_error": 0.37, "methods'_agreement_beyond_0.05_eV": {"on_each_member's_sign": {"agree": 4, "disagree": 0}, "on_each_pair's_order": {"agree": 6, "disagree": 0}}}, "binding_to_the_vacancy_eV": {"count": 2, "mean": {"r²SCAN": 0.28, "PBEsol": 0.17, "RPBE": 0.34}, "r²SCAN's_range": [-0.1, 0.65], "r²SCAN's_standard_error": 0.38, "methods'_agreement_beyond_0.05_eV": {"on_each_member's_sign": {"agree": 2, "disagree": 0}, "on_each_pair's_order": {"agree": 1, "disagree": 0}}}, "barrier_eV": {"count": 3, "mean": {"r²SCAN": 0.66, "PBEsol": 0.67, "RPBE": 0.59}, "r²SCAN's_range": [0.42, 0.87], "r²SCAN's_standard_error": 0.13, "methods'_agreement_beyond_0.05_eV": {"on_each_member's_sign": {"agree": 3, "disagree": 0}, "on_each_pair's_order": {"agree": 2, "disagree": 0, "too_close_to_tell": 1}}}, "activation_over_the_host's_own_atom_eV": {"count": 2, "mean": {"PBEsol": -0.89, "RPBE": -1.16}, "r²SCAN's_range": [-0.32], "r²SCAN's_standard_error": 0.73, "methods'_agreement_beyond_0.05_eV": {"on_each_member's_sign": {"agree": 2, "disagree": 0}, "on_each_pair's_order": {"agree": 1, "disagree": 0}}}}}, "hops": [{"hop": 1, "cell": 1, "between_sites_of": "Ti", "no_barrier": "From both sites the guest relaxed to within 1 Å of one place, so it makes no hop between them.", "no_binding": "The guest's places with and without the vacancy are 1.7 Å apart, so the difference between two sites might count as binding.", "doubts": ["At the start, the guest lies over 1 Å from its place in the hop of the host's own atom."], "substitution_energy_eV": {"r²SCAN": 4.11, "PBEsol": 4.35, "RPBE": 3.7}, "barrier_of_the_host's_own_atom_eV": {"r²SCAN": 1.7, "PBEsol": 1.65, "RPBE": 1.57}, "vacancy's_formation_energy_with_no_guest_eV": {"r²SCAN": 4.59, "PBEsol": 5.22, "RPBE": 3.99}, "in_r²SCAN": {"with_no_vacancy": {"distance_from_the_site_Å": 0.9, "neighbours": {"C": {"count": 1, "shortest_Å": 2.06, "mean_Å": 2.06}, "N": {"count": 3, "shortest_Å": 1.99, "mean_Å": 2.11}, "Ti": {"count": 6, "shortest_Å": 2.6, "mean_Å": 2.85}}, "charge_e": 0.68, "volume_Å³": 12.0, "moment_μB": 0.0}, "at_the_start": {"neighbours": {"C": {"count": 1, "shortest_Å": 1.9, "mean_Å": 1.9}, "N": {"count": 2, "shortest_Å": 1.82, "mean_Å": 1.86}, "Ti": {"count": 7, "shortest_Å": 2.53, "mean_Å": 3.04}}, "charge_e": 0.7, "volume_Å³": 12.9, "moment_μB": 0.0, "atoms_near": "N -1.53 0.95 0.29; C 0.09 -1.82 0.52; N 1.67 0.24 -0.88; Ti 2.03 -1.47 -0.31; Ti 2.04 1.97 -0.57; Ti -0.85 2.75 0.50; N 1.07 2.47 1.20; Ti -2.06 0.72 2.10; Ti -1.71 -2.30 1.58; Ti -2.87 1.29 -1.01; N -2.25 0.32 -2.41; Ti -0.31 -3.24 -0.87; C -0.52 0.28 3.32; N 2.71 -1.29 1.64; N 0.70 2.78 -1.98"}}}, {"hop": 2, "cell": 2, "between_sites_of": "Ti", "barrier_eV": {"r²SCAN": 0.69, "PBEsol": 0.72, "RPBE": 0.49}, "end_over_start_eV": {"r²SCAN": 0.56, "PBEsol": 0.61, "RPBE": 0.43}, "substitution_energy_eV": {"r²SCAN": 4.66, "PBEsol": 4.69, "RPBE": 4.38}, "binding_to_the_vacancy_eV": {"r²SCAN": 0.65, "PBEsol": 0.46, "RPBE": 0.74}, "activation_over_the_host's_own_atom_eV": {"PBEsol": -1.58, "RPBE": -1.92}, "barrier_of_the_host's_own_atom_eV": {"PBEsol": 1.84, "RPBE": 1.67}, "vacancy's_formation_energy_with_no_guest_eV": {"r²SCAN": 3.32, "PBEsol": 3.8, "RPBE": 2.87}, "barrier_in_VASP_on_the_same_structures_eV": {"r²SCAN": 0.7}, "log10_of_the_hop's_rate_per_s": {"100 °C": {"r²SCAN": 3.5, "PBEsol": 3.2, "RPBE": 6.2, "spread": 3.0}, "400 °C": {"r²SCAN": 8.0, "PBEsol": 7.8, "RPBE": 9.5, "spread": 1.7}}, "in_r²SCAN": {"with_no_vacancy": {"distance_from_the_site_Å": 0.1, "neighbours": {"C": {"count": 1, "shortest_Å": 2.04, "mean_Å": 2.04}, "N": {"count": 4, "shortest_Å": 2.04, "mean_Å": 2.1}, "Ti": {"count": 7, "shortest_Å": 2.64, "mean_Å": 2.98}}, "charge_e": 0.79, "volume_Å³": 9.8, "moment_μB": 0.0}, "at_the_start": {"neighbours": {"C": {"count": 1, "shortest_Å": 1.93, "mean_Å": 1.93}, "N": {"count": 3, "shortest_Å": 1.98, "mean_Å": 2.06}, "Ti": {"count": 5, "shortest_Å": 2.72, "mean_Å": 2.82}}, "charge_e": 0.75, "volume_Å³": 10.9, "moment_μB": 0.0, "atoms_near": "C -1.09 1.31 -0.89; N 1.80 -0.44 0.71; N -1.31 -0.44 1.44; N -0.84 -1.51 -1.37; N 1.59 0.37 -2.11; Ti 0.58 -1.48 2.20; Ti -1.97 -1.91 0.29; Ti -0.48 0.39 -2.71; Ti -2.58 0.87 0.91; Ti 2.69 -0.85 -0.96; N 1.14 2.86 -0.26; C -1.87 2.31 -1.06; N -0.50 -3.09 0.83; N 1.76 -2.47 -1.54; Ti 2.57 1.93 -1.26; Ti 2.82 0.70 1.87; Ti -0.57 3.49 0.31; N 0.53 -0.21 3.54; N -1.87 2.57 1.68"}, "at_the_top": {"neighbours": {"N": {"count": 4, "shortest_Å": 2.12, "mean_Å": 2.21}, "Ti": {"count": 5, "shortest_Å": 2.68, "mean_Å": 2.91}}, "charge_e": 0.72, "volume_Å³": 11.7, "moment_μB": 0.0}, "moving_most_across_the_top": "the guest", "at_the_end": {"neighbours": {"C": {"count": 2, "shortest_Å": 2.32, "mean_Å": 2.37}, "N": {"count": 4, "shortest_Å": 2.06, "mean_Å": 2.17}, "Ti": {"count": 7, "shortest_Å": 2.84, "mean_Å": 2.97}}, "charge_e": 0.69, "volume_Å³": 11.6, "moment_μB": 0.0}, "jump_Å": 2.53, "neighbours_left_behind": 6, "other_atoms_that_moved_over_1_Å": [], "band": [[0.0, 0.0], [0.3, 0.05], [0.7, 0.13], [0.9, 0.3], [1.2, 0.47], [1.7, 0.62], [2.2, 0.48], [2.5, 0.38], [2.5, 0.41], [2.4, 0.45], [2.5, 0.47]], "band's_warnings": ["neb_end_point"], "moved_with_spin": false, "rise_in_the_cell's_pressure_from_start_to_top_GPa": 0.72, "estimated_change_at_a_relaxed_volume_eV": {"barrier": -0.04}}}, {"hop": 3, "cell": 2, "between_sites_of": "Ti", "no_binding": "The guest's places with and without the vacancy are 1.3 Å apart, so the difference between two sites might count as binding.", "doubts": ["At the start, the guest lies over 1 Å from its place in the hop of the host's own atom.", "Some of these results are doubtful; see the notes after them."], "barrier_eV": {"r²SCAN": 0.42, "PBEsol": 0.46, "RPBE": 0.47}, "end_over_start_eV": {"r²SCAN": 0.42, "PBEsol": 0.45, "RPBE": 0.47}, "substitution_energy_eV": {"r²SCAN": 3.42, "PBEsol": 3.65, "RPBE": 3.16}, "barrier_of_the_host's_own_atom_eV": {"r²SCAN": 0.81, "PBEsol": 0.87, "RPBE": 0.83}, "vacancy's_formation_energy_with_no_guest_eV": {"r²SCAN": 4.2, "PBEsol": 4.57, "RPBE": 3.5}, "log10_of_the_hop's_rate_per_s": {"100 °C": {"r²SCAN": 7.2, "PBEsol": 6.7, "RPBE": 6.6, "spread": 0.6}, "400 °C": {"r²SCAN": 10.0, "PBEsol": 9.7, "RPBE": 9.6, "spread": 0.4}}, "in_r²SCAN": {"with_no_vacancy": {"distance_from_the_site_Å": 0.4, "neighbours": {"C": {"count": 1, "shortest_Å": 2.02, "mean_Å": 2.02}, "N": {"count": 3, "shortest_Å": 2.0, "mean_Å": 2.11}, "Ti": {"count": 9, "shortest_Å": 2.59, "mean_Å": 2.91}}, "charge_e": 0.49, "volume_Å³": 10.8, "moment_μB": 0.0}, "at_the_start": {"neighbours": {"C": {"count": 1, "shortest_Å": 1.98, "mean_Å": 1.98}, "N": {"count": 2, "shortest_Å": 2.0, "mean_Å": 2.01}, "Ti": {"count": 7, "shortest_Å": 2.68, "mean_Å": 2.98}}, "charge_e": 0.44, "volume_Å³": 13.2, "moment_μB": 0.0, "atoms_near": "C 1.18 -1.33 -0.88; N -1.87 0.71 -0.07; N 0.36 1.12 1.65; Ti 1.02 -0.09 -2.48; Ti -1.20 2.16 1.21; Ti -1.88 0.39 -2.03; N 0.30 -1.84 2.12; N 1.88 -2.11 -0.19; Ti -0.67 -0.24 2.77; N -0.17 1.65 -2.63; Ti 0.09 -3.16 0.57; N -1.78 -2.45 1.14; Ti 2.13 1.89 1.55; N -2.43 -1.60 -1.51; Ti 1.08 2.71 -1.60; Ti -3.18 0.05 1.15; C -2.23 -1.62 2.12; N 2.44 1.33 -2.22; N 3.43 0.81 0.55; N -0.76 -0.69 -3.44"}, "at_the_top": {"neighbours": {"C": {"count": 1, "shortest_Å": 2.01, "mean_Å": 2.01}, "N": {"count": 4, "shortest_Å": 1.92, "mean_Å": 2.19}, "Ti": {"count": 4, "shortest_Å": 2.66, "mean_Å": 2.9}}, "charge_e": 0.68, "volume_Å³": 12.5, "moment_μB": 0.0, "atoms_near": "N -0.76 1.45 1.01; C 0.02 -1.20 -1.61; N 0.79 -1.85 -0.83; N -0.76 -1.50 1.48; N 2.20 1.04 -0.05; Ti 1.02 2.26 0.98; Ti -1.80 0.08 2.15; Ti -1.03 -2.88 -0.05; Ti -0.10 0.20 -3.07; C 1.71 -0.02 2.69; C 2.45 -0.79 1.93; Ti -2.35 2.43 0.55; Ti 0.56 -2.03 2.71; N -3.18 1.09 -0.69; N 1.31 1.61 -2.79"}, "moving_most_across_the_top": "the guest", "at_the_end": {"neighbours": {"C": {"count": 1, "shortest_Å": 2.09, "mean_Å": 2.09}, "N": {"count": 4, "shortest_Å": 1.96, "mean_Å": 2.11}, "Ti": {"count": 5, "shortest_Å": 2.59, "mean_Å": 3.02}}, "charge_e": 0.76, "volume_Å³": 11.5, "moment_μB": 0.0}, "jump_Å": 1.61, "neighbours_left_behind": 4, "other_atoms_that_moved_over_1_Å": [], "band": [[0.0, 0.0], [0.2, 0.07], [0.5, 0.2], [0.8, 0.29], [1.1, 0.41], [1.3, 0.43], [1.5, 0.42], [1.6, 0.41]], "moved_with_spin": false, "rise_in_the_cell's_pressure_from_start_to_top_GPa": -0.07, "estimated_change_at_a_relaxed_volume_eV": {"barrier": 0.0}}, "notes_on_the_results": {"doubts": ["The end lies under 0.05 eV below the top, on the band or in the single points, so the guest may fall straight back."]}}, {"hop": 4, "cell": 3, "between_sites_of": "Ti", "left_the_site": "With no vacancy beside it, the guest slid 1.1 Å off the site.", "doubts": ["At the start, the guest lies over 1 Å from its place in the hop of the host's own atom."], "barrier_eV": {"r²SCAN": 0.87, "PBEsol": 0.83, "RPBE": 0.81}, "end_over_start_eV": {"r²SCAN": 0.38, "PBEsol": 0.36, "RPBE": 0.41}, "substitution_energy_eV": {"r²SCAN": 3.0, "PBEsol": 3.03, "RPBE": 2.78}, "binding_to_the_vacancy_eV": {"r²SCAN": -0.1, "PBEsol": -0.12, "RPBE": -0.05}, "activation_over_the_host's_own_atom_eV": {"r²SCAN": -0.32, "PBEsol": -0.2, "RPBE": -0.39}, "barrier_of_the_host's_own_atom_eV": {"r²SCAN": 1.29, "PBEsol": 1.15, "RPBE": 1.25}, "vacancy's_formation_energy_with_no_guest_eV": {"r²SCAN": 3.02, "PBEsol": 3.43, "RPBE": 2.49}, "log10_of_the_hop's_rate_per_s": {"100 °C": {"r²SCAN": 1.1, "PBEsol": 1.7, "RPBE": 2.0, "spread": 0.9}, "400 °C": {"r²SCAN": 6.6, "PBEsol": 6.9, "RPBE": 7.1, "spread": 0.5}}, "in_r²SCAN": {"with_no_vacancy": {"distance_from_the_site_Å": 1.1, "neighbours": {"C": {"count": 2, "shortest_Å": 1.89, "mean_Å": 1.91}, "N": {"count": 1, "shortest_Å": 1.87, "mean_Å": 1.87}, "Ti": {"count": 6, "shortest_Å": 2.64, "mean_Å": 2.92}}, "charge_e": 0.53, "volume_Å³": 11.9, "moment_μB": 0.0}, "at_the_start": {"neighbours": {"C": {"count": 2, "shortest_Å": 1.9, "mean_Å": 1.91}, "N": {"count": 1, "shortest_Å": 1.87, "mean_Å": 1.87}, "Ti": {"count": 6, "shortest_Å": 2.65, "mean_Å": 2.89}}, "charge_e": 0.55, "volume_Å³": 11.7, "moment_μB": 0.0}, "at_the_top": {"neighbours": {"C": {"count": 2, "shortest_Å": 1.92, "mean_Å": 2.0}, "N": {"count": 1, "shortest_Å": 1.81, "mean_Å": 1.81}, "Ti": {"count": 6, "shortest_Å": 2.74, "mean_Å": 2.97}}, "charge_e": 0.66, "volume_Å³": 12.0, "moment_μB": 0.0, "atoms_near": "N 0.51 1.72 0.18; C -1.25 -1.37 -0.51; C -1.11 -1.53 0.87; N 1.92 -1.57 -0.69; N 1.67 -0.48 1.91; Ti 0.76 -2.35 1.18; Ti -1.66 -0.50 -2.26; Ti 0.62 -2.27 -1.78; Ti 1.57 1.69 1.84; N 0.25 -0.53 -2.95; Ti -1.01 2.73 0.78; N -2.29 0.82 1.86; C 0.97 -0.08 2.96; Ti -3.07 -0.67 0.98; C -2.73 1.48 -1.45; Ti 3.19 -1.07 0.71; N 1.98 1.78 -2.25; Ti 1.53 3.05 -0.81; N -1.97 1.49 -2.57"}, "moving_most_across_the_top": "the guest", "at_the_end": {"neighbours": {"C": {"count": 1, "shortest_Å": 2.28, "mean_Å": 2.28}, "N": {"count": 3, "shortest_Å": 1.87, "mean_Å": 2.05}, "Ti": {"count": 8, "shortest_Å": 2.67, "mean_Å": 2.99}}, "charge_e": 0.69, "volume_Å³": 11.1, "moment_μB": 0.0}, "jump_Å": 3.47, "neighbours_left_behind": 7, "other_atoms_that_moved_over_1_Å": [], "band": [[0.0, 0.0], [0.3, 0.1], [0.8, 0.33], [1.1, 0.41], [1.5, 0.46], [1.7, 0.64], [2.0, 0.81], [2.4, 0.85], [2.8, 0.72], [3.2, 0.44], [3.5, 0.35]], "moved_with_spin": false, "rise_in_the_cell's_pressure_from_start_to_top_GPa": -0.02, "estimated_change_at_a_relaxed_volume_eV": {"barrier": 0.0}}}], "run_times": ["r²SCAN relaxations and elastic bands in our DFT code, for a hop into a vacancy, 8 runs (119 atoms): 21 to 90 s each on one H200.", "searches for lower electronic states, and single points in r²SCAN, PBEsol and RPBE, in our DFT code, 15 runs (119 to 120 atoms): 30 to 98 s each on one H200.", "a search for paths on the learned potential PET-MAD-S 1.6, 4 runs (119 atoms): 60 to 735 s each on 4 vCPUs (AMD EPYC).", "r²SCAN relaxations in our DFT code, of a guest on the host's site, 4 runs (120 atoms): 81 to 311 s each on 8 vCPUs (AMD EPYC, Intel Xeon).", "r²SCAN relaxation of an element's crystal in our DFT code, 2 runs (1 to 2 atoms): 9 to 12 s each on 8 vCPUs (AMD EPYC).", "PBEsol relaxation of an element's crystal in our DFT code, 2 runs (1 to 2 atoms): 7 to 8 s each on 8 vCPUs (AMD EPYC).", "RPBE relaxation of an element's crystal in our DFT code, 2 runs (1 to 2 atoms): 8 s each on 8 vCPUs (AMD EPYC)."]}